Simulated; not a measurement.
{"material": "amorphous Hf₇₀Te₃₀ oxide", "nominal_atomic_percent": {"Hf": 23.33, "O": 66.67, "Te": 10.0}, "how_its_cells_were_made": "The learned potential PET-MAD-S 1.6 cooled 6 melts of about 100 atoms (starting temperature 4000 to 4400 K) at 89 to 98 K/ps, with its pressure corrected to DFT's, to 45% of their starting temperature, and then to 300 K in a few ps. VASP, in r²SCAN+rVV10 without spin, then relaxed each glass's atoms and volume at 0 K. Springs kept the hot anions from pairing. So fast a quench leaves more disorder than a real glass has, and the composition may really crystallise or unmix.", "cell": "Number 3 of 6. One cell's values scatter about the glass's.", "atoms_in_the_cell": {"Hf": 24, "O": 68, "Te": 10}, "structure": {"method": "A learned potential's quench, last relaxed in r²SCAN+rVV10 by our DFT code.", "cubic_cell_side_angstrom": 11.197, "positions_angstrom": {"Hf": [[5.85, 0.69, 1.86], [4.9, 9.08, 7.67], [6.84, 8.13, 10.08], [8.51, 3.1, 5.77], [8.66, 0.36, 10.49], [9.43, 6.13, 0.45], [2.75, 1.15, 2.53], [1.9, 9.79, 4.82], [9.34, 6.13, 3.64], [7.48, 7.48, 6.17], [10.06, 8.68, 9.55], [3.54, 10.49, 10.35], [3.48, 8.62, 2.14], [4.43, 7.17, 5.14], [1.84, 7.42, 7.88], [6.18, 1.75, 7.9], [1.4, 6.37, 3.69], [7.15, 3.88, 1.1], [1.7, 7.39, 11.07], [0.38, 0.38, 9.1], [6.12, 5.14, 7.83], [3.29, 0.45, 7.02], [10.3, 9.26, 6.24], [10.17, 5.79, 6.73]], "O": [[2.45, 2.67, 1.21], [8.06, 5.87, 7.36], [0.17, 8.46, 3.89], [5.08, 7.63, 3.15], [10.43, 10.27, 7.97], [8.15, 9.7, 5.9], [8.68, 7.22, 10.11], [6.82, 7.67, 0.91], [2.89, 6.77, 9.52], [9.4, 7.39, 5.42], [5.88, 2.23, 0.39], [5.16, 9.91, 1.92], [5.18, 9.29, 9.79], [0.97, 8.49, 9.32], [9.29, 7.83, 2.12], [10.45, 4.6, 10.68], [2.4, 10.32, 2.84], [0.68, 5.9, 7.67], [8.13, 9.68, 9.85], [5.59, 3.36, 9.22], [1.79, 5.27, 0.24], [0.15, 10.84, 5.26], [4.54, 1.42, 3.2], [10.87, 7.53, 11.18], [10.89, 5.79, 2.28], [4.59, 0.99, 9.26], [1.73, 7.49, 1.96], [11.09, 5.72, 4.87], [2.43, 0.74, 5.06], [3.03, 5.68, 5.01], [7.92, 4.83, 10.68], [5.71, 6.27, 9.65], [8.37, 5.22, 2.0], [5.65, 10.95, 7.27], [9.92, 7.81, 7.71], [4.43, 2.06, 6.65], [8.51, 4.71, 4.73], [6.65, 8.03, 8.01], [3.71, 7.56, 7.01], [7.33, 2.39, 2.51], [1.98, 3.28, 5.85], [9.93, 3.75, 6.89], [10.45, 10.52, 10.58], [3.18, 10.06, 8.38], [3.94, 7.1, 0.66], [9.39, 1.83, 4.43], [7.35, 0.18, 3.51], [1.43, 0.99, 7.45], [3.58, 9.98, 5.92], [2.8, 8.04, 4.12], [7.38, 1.23, 6.15], [1.06, 8.58, 6.32], [4.02, 0.66, 0.68], [2.61, 9.21, 0.32], [5.92, 6.06, 5.98], [7.66, 1.21, 9.03], [0.98, 1.83, 3.37], [10.33, 1.8, 9.64], [1.97, 0.5, 10.19], [5.77, 8.64, 5.72], [7.65, 0.07, 0.98], [8.6, 2.49, 0.1], [2.05, 4.66, 2.9], [4.18, 4.63, 7.26], [7.45, 7.11, 3.91], [6.93, 3.48, 7.06], [9.62, 10.35, 3.14], [5.45, 4.87, 1.0]], "Te": [[0.73, 1.69, 5.29], [9.19, 3.5, 9.77], [6.78, 8.43, 2.63], [4.33, 2.44, 10.5], [10.71, 9.13, 2.23], [6.67, 10.84, 5.39], [1.07, 4.01, 1.44], [8.89, 1.11, 2.73], [3.76, 3.81, 5.62], [4.29, 5.6, 10.81]]}}, "density": {"method": "The volume that VASP's r²SCAN+rVV10 gave after the learned potential's quench.", "known_error": "It was 4% from the measured density (root mean square) in 45 oxide glasses and dense films.", "g_per_cm3": 7.86}, "thermal_conductivity": {"method": "Calculated by the harmonic theory of Allen and Feldman, in r²SCAN+rVV10 without spin, by our plane-wave PAW DFT code. That relaxed the cell's atoms again at its volume, to 0.003 eV/Å, and found its force constants by perturbation theory, at 500 eV and Γ. They were interpolated to 4×4×4 wavevectors, with the long-ranged forces of the Born charges. A mode's diffusivity sums its couplings to the others by the heat flux, and we gave that sum's delta function a Gaussian's standard deviation of 1 meV, which is four spacings of the lower half of the modes. The modes have Bose–Einstein statistics, and the structure is frozen at every temperature. Anharmonicity, the long free paths of sound waves, any electrons' heat and a film's interfaces are left out.", "known_error": "It usually reads low, and it failed its check on films. For about 55 bulk oxide glasses at room temperature, it gave a median 0.8 of the measured value, and 0.65 to 1.1 for eight in ten. About a quarter of those were measured as diffusivities, which we multiplied by our own heat capacities. For 19 oxide and nitride films the median was 0.8 too, but that range was 0.5 to 1.6, and it predicted the changes between one laboratory's films no better than assuming none. In–Zn and In–Ga–Zn oxides read 0.45 to 0.75, and no oxide of Hf or Zr could be checked. Other temperatures are nearly unchecked, and the cold values can be much lower still, as Si₃N₄'s was at 100 K.", "at_300_k_w_per_m_k": 0.7, "along_x_y_and_z_at_300_k_w_per_m_k": [0.712, 0.726, 0.663], "by_temperature_w_per_m_k": {"100 K": 0.357, "150 K": 0.484, "200 K": 0.58, "250 K": 0.65, "300 K": 0.7, "400 K": 0.764, "500 K": 0.8, "600 K": 0.821}}, "dielectric_response": {"method": "Perturbation theory in r²SCAN+rVV10 by our DFT code, on a shifted 2×2×2 mesh, with the ions' part from the harmonic modes at Γ. One soft mode can dominate that part in a cell.", "known_error": "These weren't themselves checked against measurements. In 356 oxide cells both constants were a median 2% above those of a method in VASP, whose static constant erred by about 25% against measured oxides. That one was 1.6 to 1.8 times too high for five of nine films with much La or Zr, and only 0.4 to 0.6 of the four highest measured constants, those of Nb₂O₅, SrTa₂O₆, LaLuO₃ and a bismuth borate.", "electronic_dielectric_constant": 4.33, "static_dielectric_constant": 18.9, "mean_born_charges_e": {"Hf": 5.01, "O": -2.42, "Te": 4.46}}, "run_times": ["r²SCAN+rVV10 relaxation, perturbation theory with a field and Allen–Feldman sums in our DFT code (102 atoms): 679 s on 16 vCPUs (AMD EPYC)."]}